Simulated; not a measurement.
{"conductor": "TiSi2 (C54)", "space_group": "Fddd", "boundary": "(131) twin boundary", "disorientation_deg": 67, "guest": "H as an interstitial", "series": ["The resistance that guests add to the (131) twin boundary of TiSi2 (C54)", "The resistance that H adds to conductors' grain boundaries"], "method": "Landauer transmission at zero bias between two semi-infinite perfect crystals, from plane-wave PAW DFT in our DFT code, in r²SCAN, PBEsol and LAK (the meta-GGA of Lebeda, Aschebrock and Kümmel), all on one structure. The junction's potential comes from a slab of 133 atoms, with about 15 Å or more of each crystal, k-points that span 38 Å or more, a Gaussian smearing of 0.1 eV and no search for lower electronic states. Each crystal's potential comes from a bulk run of its own. The plane waves fade out smoothly around 510 eV in r²SCAN, 480 eV in PBEsol and 570 eV in LAK. The conductance per area, G, is averaged over the electrons' energies at 300 K, with the atoms at rest, and is summed over 786 inequivalent k-points in r²SCAN, which the program refined. With G₁ and G₂ the perfect crystals' ballistic conductances, the specific resistance is 1/G − (1/G₁ + 1/G₂)/2, a formula that takes the arriving electrons' directions to be randomised. 1 fΩ m² is 10⁻¹⁵ Ω m². Those sizes and methods are of the cell with 2.74 guests per nm². The clean boundary has the same cutoffs, in its own repeat.", "structure_found_by": "The clean boundary is flat, ordered and at 0 K. 1,175 trials on interatomic potentials, ranked by the learned potential PET-MAD, proposed its forms, at the crystal's own composition. r²SCAN relaxed the best in a periodic bicrystal, whose boundaries are about 14 Å apart, and this is the lowest that ended soundly, or the simplest that ties with it. It was then set between two perfect crystals at r²SCAN's lattice, which were held at the offset of that bicrystal's grains, and r²SCAN relaxed the 21 Å between them again, in a slab with about 7 Å or more of each. At 1.37 guests per nm², a learned potential proposed the guest's sites, r²SCAN relaxed 6 of them, and the lowest sound one was taken. Each denser cell starts from that site in a smaller repeat, with no new search, so it needn't be the lowest form at its coverage, and whether it would form wasn't calculated. Every cell was relaxed as a bicrystal with guests at one of its two boundaries, whose grains could part and slide, and then between perfect crystals as the clean one was. The guests are an ordered array, and not a random one. The dilute guest had no moment over 0.1 μB, so no cell has spin.", "tests": "On 15 ordered grain boundaries in 11 conductors, 25 Å of each crystal in the slab changed the resistance by at most 0.5%. Relaxing a region about 10 Å thicker around each of those boundaries changed its resistance by at most 2%. As a second code, SIESTA with TBtrans repeated 200 of our smaller ordered boundaries in PBEsol, on the same structures and by the same formula. Of those, 95 had a guest, and 183 were drawn at random. It gave no result on 2 more. Our DFT code's whole resistance differed from SIESTA's by a median 1.3%, and by at most 20%. In seven null tests, in which the guest was the host's own atom in a shaken supercell, the resistance came within 1.5% of the clean boundary's, and our margin for a real change is twice that. Without the refined run, what the guests add in the main method moved by a median 0.2% of the clean boundary's resistance, and by at most 3%, in 51 cells of 19 cases. A null test at copper's coherent twin was then 3.6% off, so without that run the margin is 7% at a boundary that reflects under a tenth.", "lab_check": "We found no usable measurement of what a known amount of an impurity adds to a boundary's resistance. On elemental metals' clean boundaries this method missed its lab check, as in earlier studies, since real polycrystals resisted up to several times as much.", "the_dilute_site": {"about": "In r²SCAN, PBEsol and RPBE, on r²SCAN's structures, scaled to each method's lattice, at a fixed length and at 0 K. A negative energy favours the boundary over the guest's lowest such site in the bulk. In 20 tests, twice the area moved such an energy by about 0.04 eV on average (3 to 6% of the mean size), and by 0.2 eV at most. The lab check above isn't of these energies.", "sort": "an added atom", "distance_from_the_boundary's_plane_A": 0.26, "segregation_energy_eV": {"r²SCAN": -0.27, "PBEsol": -0.31, "RPBE": -0.27}}, "by_coverage": [{"guests_per_nm2": 1.37, "guests'_spacing_along_their_rows_and_between_those_A": [8.3, 8.8], "doubts": ["Some of these results are doubtful; see the notes after them."], "results": {"r²SCAN": {"specific_resistance_fOhm_m2": 1.97, "conductance_per_fOhm_m2": 0.2803, "perfect_crystal's_ballistic_conductance_per_fOhm_m2": 0.624, "percent_of_channels_reflected": 55.1, "program's_estimate_of_the_k_sum's_error_in_the_conductance_percent": 0.8}, "PBEsol": {"specific_resistance_fOhm_m2": 1.94, "conductance_per_fOhm_m2": 0.2818, "perfect_crystal's_ballistic_conductance_per_fOhm_m2": 0.623, "percent_of_channels_reflected": 54.8, "program's_estimate_of_the_k_sum's_error_in_the_conductance_percent": 0.7}, "LAK": {"specific_resistance_fOhm_m2": 1.94, "conductance_per_fOhm_m2": 0.2832, "perfect_crystal's_ballistic_conductance_per_fOhm_m2": 0.628, "percent_of_channels_reflected": 54.9, "program's_estimate_of_the_k_sum's_error_in_the_conductance_percent": 0.7}}, "clean_boundary's_specific_resistance_fOhm_m2": {"r²SCAN": 1.94, "PBEsol": 1.92, "LAK": 1.91}, "added_resistance_fOhm_m2": {"r²SCAN": 0.02, "PBEsol": 0.02, "LAK": 0.03}, "added_as_percent_of_the_clean": {"r²SCAN": 1, "PBEsol": 1, "LAK": 2}, "agreement": "The change is within our margin of 3% in every method.", "in_r²SCAN": {"guest's_neighbours_within_1.25_times_its_shortest_bonds_A": {"Ti": [1.88, 1.88, 1.91], "Si": [2.04, 2.28]}, "widening_over_the_clean_boundary_A": 0.03, "grains'_slide_from_the_start_A": 0.02, "largest_change_in_a_distance_under_3.5_A_from_the_start_A": 0.03, "guest's_Bader_charge_e": -0.54}, "notes_on_the_results": {"doubts": ["In r²SCAN and PBEsol and LAK this cell or the clean one lacks the second, refined self-consistent run, so their difference is less sure."]}}, {"guests_per_nm2": 2.74, "guests'_spacing_along_their_rows_and_between_those_A": [4.9, 7.5], "doubts": ["Some of these results are doubtful; see the notes after them."], "results": {"r²SCAN": {"specific_resistance_fOhm_m2": 2.0, "conductance_per_fOhm_m2": 0.2777, "perfect_crystal's_ballistic_conductance_per_fOhm_m2": 0.624, "percent_of_channels_reflected": 55.5, "program's_estimate_of_the_k_sum's_error_in_the_conductance_percent": 0.6}, "PBEsol": {"specific_resistance_fOhm_m2": 1.98, "conductance_per_fOhm_m2": 0.2793, "perfect_crystal's_ballistic_conductance_per_fOhm_m2": 0.623, "percent_of_channels_reflected": 55.2, "program's_estimate_of_the_k_sum's_error_in_the_conductance_percent": 0.6}, "LAK": {"specific_resistance_fOhm_m2": 1.97, "conductance_per_fOhm_m2": 0.2805, "perfect_crystal's_ballistic_conductance_per_fOhm_m2": 0.628, "percent_of_channels_reflected": 55.3, "program's_estimate_of_the_k_sum's_error_in_the_conductance_percent": 0.6}}, "clean_boundary's_specific_resistance_fOhm_m2": {"r²SCAN": 1.94, "PBEsol": 1.92, "LAK": 1.91}, "added_resistance_fOhm_m2": {"r²SCAN": 0.06, "PBEsol": 0.06, "LAK": 0.06}, "added_as_percent_of_the_clean": {"r²SCAN": 3, "PBEsol": 3, "LAK": 3}, "agreement": "The change is within our margin of 3% in some of the methods.", "in_r²SCAN": {"guest's_neighbours_within_1.25_times_its_shortest_bonds_A": {"Ti": [1.88, 1.89, 1.91], "Si": [2.05, 2.3, 2.34]}, "widening_over_the_clean_boundary_A": 0.06, "grains'_slide_from_the_start_A": 0.04, "largest_change_in_a_distance_under_3.5_A_from_the_start_A": 0.08, "guest's_Bader_charge_e": -0.54}, "notes_on_the_results": {"doubts": ["In r²SCAN and PBEsol and LAK this cell or the clean one lacks the second, refined self-consistent run, so their difference is less sure."]}}], "the_boundary": {"about": "In r²SCAN, for the clean boundary in the periodic bicrystal. A bond joins unlike atoms within 3.47 Å. An atom is disturbed if its neighbours lie, as a root mean square, over a tenth of the shortest bond from their places in either grain.", "lattice_constants_A": [4.779, 8.228, 8.521], "energy_J_m2": 0.543, "excess_volume_A3_per_A2": -0.03, "repeat's_area_A2": 36.6, "the_boundary's_plane_is": "no mirror or glide plane", "disturbed_atoms_per_nm2": 32.8, "net_bonds_missing_per_nm2": 2.7, "shortest_distances_A": {"bicrystal": {"Si–Si": 2.42, "Si–Ti": 2.49, "Ti–Ti": 3.11}, "bulk": {"Si–Si": 2.52, "Si–Ti": 2.55, "Ti–Ti": 3.19}}}, "structure_at_2.74_guests_per_nm2": {"guest's_place_among_the_atoms_between_counted_from_0": 27, "repeat_in_the_plane_A": [[4.885, 0.0, 0.0], [1.3787, 7.4844, 0.0]], "lower_crystal": {"fills_the_heights_below_A": 2.973, "vectors_A": [[-4.885, 0.0, 0.0], [-1.3787, -7.4844, 0.0], [-2.5475, -3.482, 2.2912]], "atoms_A": [["Ti", 2.496, 3.423, 12.424], ["Ti", 3.77, 4.034, 9.56], ["Si", 5.044, 3.909, 5.579], ["Si", 5.044, 5.379, 7.813], ["Si", 3.77, 2.507, 7.24], ["Si", 3.77, 5.56, 11.88]]}, "atoms_between_A": [["Si", 3.875, 4.859, 3.234], ["Ti", 5.045, 2.385, 3.261], ["Si", 2.706, 7.392, 3.294], ["Si", 1.432, 5.995, 4.955], ["Ti", 2.602, 3.516, 4.985], ["Si", 3.769, 1.039, 5.011], ["Si", 1.325, 1.375, 5.518], ["Ti", 3.873, 6.383, 5.546], ["Si", 5.047, 3.907, 5.574], ["Si", 3.77, 2.508, 7.226], ["Ti", 0.06, 0.034, 7.285], ["Si", 2.603, 5.043, 7.3], ["Si", 5.041, 5.385, 7.809], ["Ti", 1.325, 2.903, 7.842], ["Si", 2.503, 0.422, 7.864], ["Ti", 3.775, 4.03, 9.539], ["Si", 2.614, 6.527, 9.548], ["Si", 4.91, 1.543, 9.561], ["Si", 2.463, 1.898, 10.075], ["Si", 1.343, 4.444, 10.117], ["Ti", 5.044, 6.886, 10.175], ["Si", 4.968, 3.098, 11.726], ["Ti", 1.259, 0.589, 11.942], ["Si", 3.747, 5.604, 11.995], ["Si", 3.719, 1.02, 12.212], ["Si", 1.336, 5.798, 12.333], ["Ti", 2.497, 3.416, 12.427], ["H", 3.97, 2.952, 13.511], ["Ti", 4.845, 4.478, 14.162], ["Si", 1.09, 2.063, 14.212], ["Si", 3.654, 6.891, 14.221], ["Si", 6.056, 6.667, 14.725], ["Ti", 3.545, 1.57, 14.76], ["Si", 2.393, 4.088, 14.939], ["Ti", 1.129, 0.478, 16.425], ["Si", 3.682, 5.51, 16.47], ["Si", 4.817, 2.954, 16.531], ["Si", 2.372, 2.623, 17.034], ["Ti", 1.23, 5.084, 17.038], ["Si", 3.576, 0.09, 17.1], ["Si", 4.841, 1.468, 18.77], ["Ti", 3.668, 3.94, 18.78], ["Si", 2.489, 6.421, 18.812], ["Si", 4.934, 6.083, 19.316], ["Ti", 2.398, 1.073, 19.341], ["Si", 1.226, 3.555, 19.378], ["Si", 2.497, 4.953, 21.029], ["Ti", 6.211, 7.427, 21.062], ["Si", 3.663, 2.42, 21.096], ["Si", 1.222, 2.08, 21.606], ["Ti", 4.937, 4.558, 21.628], ["Si", 3.77, 7.035, 21.668], ["Si", 3.664, 0.948, 23.323], ["Ti", 2.497, 3.428, 23.354], ["Si", 1.328, 5.903, 23.376]], "upper_crystal": {"fills_the_heights_above_A": 23.641, "vectors_A": [[4.885, 0.0, 0.0], [1.3787, 7.4844, 0.0], [2.5475, 3.482, 2.2912]], "atoms_A": [["Ti", 3.77, 4.036, 26.219], ["Ti", 2.497, 3.426, 23.355], ["Si", 1.223, 3.55, 19.374], ["Si", 1.223, 2.08, 21.608], ["Si", 2.497, 4.952, 21.035], ["Si", 2.497, 1.899, 25.675]]}}, "run_times": ["r²SCAN relaxation between two leads, in our DFT code (90 atoms): 16 s on one H200.", "r²SCAN relaxation of a bicrystal and its third vector, in our DFT code, 2 runs (144 to 145 atoms): 219 to 230 s each on 32 vCPUs (AMD EPYC 9755, Intel Xeon).", "r²SCAN relaxation between two leads, in our DFT code (181 atoms): 269 s on 32 vCPUs (Intel Xeon).", "r²SCAN transmission in our DFT code, 3 runs (132 to 265 atoms): 107 to 276 s each on one H100.", "PBEsol transmission in our DFT code, 3 runs (132 to 265 atoms): 100 to 244 s each on one H100.", "LAK transmission in our DFT code, 2 runs (133 to 265 atoms): 150 to 341 s each on one H100.", "LAK transmission in our DFT code (132 atoms): 2,499 s on 32 vCPUs (Intel Xeon).", "r²SCAN relaxation of a bicrystal and its third vector, in our DFT code, 2 runs (72 to 73 atoms): 123 to 135 s each on 16 vCPUs (Intel Xeon, Intel Xeon 6975P-C).", "r²SCAN relaxation between two leads, in our DFT code (91 atoms): 12 s on one H100."]}